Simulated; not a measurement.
{"material": "Be on O-terminated diamond(111)", "family": "contacts to diamond", "design": {"semiconductor": "diamond", "face": "(111)", "contact": "Be", "termination": "O"}, "name": "Be on O-terminated diamond(111)", "semiconductor": "diamond", "semiconductor_face": "(111)", "contact": "Be", "contact_structure": "hcp", "contact_space_group": "P6_3/mmc", "spin": "none, so any magnetic order is left out", "terminating_element": "O", "segregated_element": null, "method": "Periodic cells of alternating semiconductor and contact, each with two interfaces and its own orientation of the contact, which takes the strain. The learned potential PET-MAD chose each cell's endings and arrangement. Our DFT code then relaxed all but the semiconductor's middle in r²SCAN (PAW, 480 eV). A barrier joins r²SCAN's Fermi level to the bulk's HSE06 band edges through the electrostatic potential in that middle, with spin–orbit coupling in the valence edge. It and the interface energy are means of the cell's two interfaces. The interface energy is against the bulk semiconductor and the strained contact, whose strain energy is the learned potential's, at the chemical potentials given, which are in the middle of any range that is left free, and against the pure element for any added atoms. That with no reservoir has each cell at the potentials that favour it least, of those that the two crystals allow. A relaxation has settled once its forces are under 0.12 eV/Å and the next step promises under 0.03 eV, or once they are under 0.35 eV/Å and two steps have gained under 0.03 eV.", "check_against_measurements": {"summary": "This method failed its comparison with measurements on such contacts. Against published hole barriers of 38 contacts on bare or terminated diamond, it was 0.62 eV off (root mean square), and 0.31 eV too high on average. The difference between two contacts or terminations was 0.66 eV off, which ties with the 0.67 eV of predicting none. Compounds and interface energies are unchecked. That comparison came before terminated faces were made to keep their order, and a rerun of most of those cases was no better. The calculated gap is 5.30 eV, against a measured 5.47 (as quoted by Baumann and Nemanich, Journal of Applied Physics 83, 2072, 1998). So these values are this method's, and aren't known to be a real contact's.", "properties": {}}, "notes": ["the interface energy includes the added atoms' binding, against their own gas or crystal, so it can be negative", "every interface is clean and at 0 K; the search lets the outer 3 to 4 Å of each crystal mix, which for a reactive metal can take up most or all of the contact, as that may be only 11 Å thick", "the search is short and can miss the lowest arrangement, and the barriers have no image lowering or band bending", "the k-mesh is shifted to leave out the zone's centre, so states at a band's very edge aren't sampled; a negative barrier means that the Fermi level lies in the band, and its size is rough", "VASP supplied the band edges' small steps from the k-mesh to the true extrema, and the spin–orbit shift", "each face has one terminating atom for each of its outer atoms, and the search favoured arrangements that keep that layer on it under the contact"], "caution": "Some of these results are doubtful; see the notes after them.", "electron_barrier_eV": 0.55, "hole_barrier_eV": 4.75, "hse06_band_gap_eV": 5.3, "interface_energy_J_per_m2": -7.68, "interface_energy_with_no_reservoir_J_per_m2": -7.68, "values_are": "means over the cells", "cells_without_a_result": 0, "barrier_standard_error_eV": 0.37, "barrier_standard_error_is": "from the 0.52 eV by which such a contact's cells usually scatter", "chemical_potentials_against_the_elements_eV": {"C": 0.0, "Be": 0.0}, "cells": [{"contact_face": "(0001)", "contact_strains_percent": [-1.9, -1.9], "area_angstrom2": 38.4, "formula": "C140Be75O14", "electron_barrier_eV": 0.67, "hole_barrier_eV": 4.62, "interface_energy_J_per_m2": -7.85, "k_mesh": [6, 6, 1], "largest_force_eV_per_angstrom": 0.338, "relaxation_settled": true, "thickest_mixed_layer_angstrom": 0.0, "contact_atoms": 75, "contact_atoms_over_3.6_angstrom_from_the_semiconductors": 63, "structure_from_the_learned_potential": {"lattice_angstrom": [[-1.259, 6.541, 0.0], [-5.035, -4.361, 0.0], [-1.272, 0.715, 38.206]], "species": ["Be", "Be", "Be", "Be", "Be", "Be", "Be", "Be", "Be", "Be", "Be", "Be", "Be", "Be", "Be", "O", "O", "O", "O", "O", "O", "O", "C", "C", "C", "C", "C", "C", "C", "C", "C", "C", "C", "C", "C", "C", "C", "C", "C", "C", "C", "C", "C", "C", "C", "C", "C", "C", "C", "C", "C", "C", "C", "C", "C", "C", "C", "C", "C", "C", "C", "C", "C", "C", "C", "C", "C", "C", "C", "C", "C", "C", "C", "C", "C", "C", "C", "C", "C", "C", "C", "C", "C", "C", "C", "C", "C", "C", "C", "C", "C", "C", "C", "C", "C", "C", "C", "C", "C", "C", "C", "C", "C", "C", "C", "C", "C", "C", "C", "C", "C", "C", "C", "C", "C", "C", "C", "C", "C", "C", "C", "C", "C", "C", "C", "C", "C", "C", "C", "C", "C", "C", "C", "C", "C", "C", "C", "C", "C", "C", "C", "C", "C", "C", "C", "C", "C", "C", "C", "C", "C", "C", "C", "C", "C", "C", "C", "C", "C", "C", "C", "C", "O", "O", "O", "O", "O", "O", "O", "Be", "Be", "Be", "Be", "Be", "Be", "Be", "Be", "Be", "Be", "Be", "Be", "Be", "Be", "Be", "Be", "Be", "Be", "Be", "Be", "Be", "Be", "Be", "Be", "Be", "Be", "Be", "Be", "Be", "Be", "Be", "Be", "Be", "Be", "Be", "Be", "Be", "Be", "Be", "Be", "Be", "Be", "Be", "Be", "Be", "Be", "Be", "Be", "Be", "Be", "Be", "Be", "Be", "Be", "Be", "Be", "Be", "Be", "Be", "Be"], "cartesian_positions_angstrom": [[-1.652, 1.444, -14.782], [-5.472, 0.7, -14.782], [-3.35, 0.002, -14.779], [-4.612, -3.647, -14.78], [-2.948, -2.161, -14.78], [-2.108, 3.631, -14.779], [-1.259, -0.732, -14.715], [-5.035, -1.459, -14.72], [-3.777, 2.175, -14.697], [-5.102, 1.491, -12.701], [-3.703, -0.752, -12.697], [-5.084, -2.961, -12.695], [-2.524, 1.367, -12.7], [-1.27, 3.694, -12.695], [-3.699, 3.66, -12.696], [-3.779, 2.169, -12.01], [-3.773, -2.197, -12.0], [-1.267, 2.176, -11.994], [-5.021, -0.003, -11.996], [-5.013, -4.345, -11.959], [-2.544, 0.002, -11.957], [-2.503, 4.32, -11.952], [0.008, -0.002, -10.535], [-2.525, -0.004, -10.533], [-2.522, 4.351, -10.527], [-5.042, -0.002, -10.5], [-1.266, 2.17, -10.499], [-3.776, -2.187, -10.504], [-3.779, 2.176, -10.504], [-1.257, 0.71, -10.028], [-5.039, -1.462, -10.026], [-1.268, 5.087, -10.024], [-2.52, -1.455, -10.026], [-5.037, 2.901, -10.016], [-3.78, 0.721, -10.02], [-2.523, 2.902, -10.009], [-1.257, 0.721, -8.477], [-2.524, -1.458, -8.478], [-5.039, -1.454, -8.477], [-1.258, 5.092, -8.474], [-5.028, 2.904, -8.475], [-3.774, 0.722, -8.479], [-2.511, 2.896, -8.465], [-5.03, -2.91, -7.968], [-1.265, -0.734, -7.969], [-5.028, 1.45, -7.958], [-3.771, 3.629, -7.96], [-1.258, 3.638, -7.962], [-3.782, -0.729, -7.962], [-2.518, 1.444, -7.954], [-5.037, 1.452, -6.416], [-3.777, 3.632, -6.419], [-5.031, -2.912, -6.424], [-3.771, -0.729, -6.419], [-1.258, 3.637, -6.421], [-1.254, -0.728, -6.429], [-2.508, 1.456, -6.414], [-2.518, 4.362, -5.91], [-1.26, 6.538, -5.902], [-3.774, 2.176, -5.91], [-1.247, 2.183, -5.903], [-5.032, -0.004, -5.909], [-2.509, -0.001, -5.91], [-3.775, -2.183, -5.903], [-2.515, 4.356, -4.369], [-5.031, -4.362, -4.362], [-3.776, 2.179, -4.371], [-1.257, 2.18, -4.363], [-5.04, 0.001, -4.369], [-2.522, 0.001, -4.369], [-3.774, -2.178, -4.363], [-5.034, -1.452, -3.853], [-1.261, 5.086, -3.851], [-3.78, 0.726, -3.853], [-5.032, 2.909, -3.852], [-1.259, 0.723, -3.855], [-2.518, 2.904, -3.85], [-2.512, -1.454, -3.855], [-5.036, -1.454, -2.313], [-1.259, 5.088, -2.313], [-3.777, 0.727, -2.313], [-5.036, 2.907, -2.313], [-1.259, 0.727, -2.313], [-2.518, 2.907, -2.313], [-2.518, -1.454, -2.313], [-3.777, -0.727, -1.799], [-5.036, 1.454, -1.799], [-2.518, 1.454, -1.799], [-3.777, 3.634, -1.799], [-5.036, -2.907, -1.799], [-1.259, 3.634, -1.799], [-1.259, -0.727, -1.799], [-3.777, -0.727, -0.257], [-5.036, 1.454, -0.257], [-2.518, 1.454, -0.257], [-3.777, 3.634, -0.257], [-5.036, -2.907, -0.257], [-1.259, 3.634, -0.257], [-1.259, -0.727, -0.257], [-2.518, 0.0, 0.257], [-3.777, 2.18, 0.257], [-1.259, 2.18, 0.257], [-2.518, 4.361, 0.257], [-3.777, -2.18, 0.257], [-5.036, 0.0, 0.257], [-1.259, 6.541, 0.257], [-2.518, 0.0, 1.799], [-3.777, 2.18, 1.799], [-1.259, 2.18, 1.799], [-2.518, 4.361, 1.799], [-3.777, -2.18, 1.799], [-5.036, 0.0, 1.799], [-1.259, 6.541, 1.799], [-1.259, 0.727, 2.313], [-2.518, 2.907, 2.313], [-5.036, -1.454, 2.313], [-1.259, 5.088, 2.313], [-2.518, -1.454, 2.313], [-3.777, 0.727, 2.313], [-5.036, 2.907, 2.313], [-1.263, 0.72, 3.853], [-2.524, 2.903, 3.854], [-5.041, -1.456, 3.852], [-1.259, 5.083, 3.854], [-2.524, -1.453, 3.854], [-3.779, 0.719, 3.854], [-5.039, 2.905, 3.852], [-5.036, 1.451, 4.363], [-3.781, 3.633, 4.362], [-1.264, 3.628, 4.367], [-3.784, -0.732, 4.371], [-2.52, 1.448, 4.365], [-1.261, -0.733, 4.366], [-5.041, -2.91, 4.364], [-5.035, 1.448, 5.902], [-3.772, 3.629, 5.901], [-3.773, -0.732, 5.913], [-2.519, 1.453, 5.907], [-5.038, -2.911, 5.905], [-1.259, -0.727, 5.907], [-1.26, 3.631, 5.909], [-3.773, -2.191, 6.411], [-3.78, 2.176, 6.413], [-5.035, -0.004, 6.417], [-5.032, -4.363, 6.412], [-2.517, 4.36, 6.416], [-2.517, 0.001, 6.416], [-1.26, 2.179, 6.418], [-3.778, -2.178, 7.956], [-3.776, 2.18, 7.956], [-1.26, 6.536, 7.956], [-5.041, -0.007, 7.966], [-1.261, 2.181, 7.968], [-2.514, 4.358, 7.965], [-2.521, 0.001, 7.968], [-5.037, 2.907, 8.436], [-1.256, 0.725, 8.446], [-2.516, -1.457, 8.445], [-3.784, 0.728, 8.444], [-5.033, -1.457, 8.477], [-1.26, 5.089, 8.476], [-2.521, 2.904, 8.474], [-1.271, 5.118, 9.9], [-5.004, -1.466, 9.902], [-2.542, 2.885, 9.898], [-2.529, -1.459, 9.944], [-1.252, 0.719, 9.945], [-3.78, 0.735, 9.943], [-5.036, 2.902, 9.952], [-5.109, 1.414, 10.642], [-5.031, -2.832, 10.64], [-3.848, -0.706, 10.645], [-3.713, 3.591, 10.64], [-1.245, -0.8, 10.646], [-2.465, 1.504, 10.641], [-5.044, 2.9, 12.638], [-2.526, -0.008, 12.66], [-1.269, 3.628, 12.659], [-2.963, 2.198, 12.716], [-4.217, -1.488, 12.717], [-1.658, 5.809, 12.72], [-0.859, 1.458, 12.722], [-4.628, 0.704, 12.726], [-3.352, 4.358, 12.726], [-2.107, 1.197, 14.502], [-3.785, -0.251, 14.504], [-1.693, -0.98, 14.503], [-5.465, -1.7, 14.5], [-3.368, -2.436, 14.494], [-2.524, 3.376, 14.502], [-5.045, -3.885, 14.494], [-4.209, 1.928, 14.494], [-5.891, 0.472, 14.503], [-2.947, 2.166, 16.292], [-4.628, 0.716, 16.293], [-2.528, -0.013, 16.288], [-1.269, 3.621, 16.286], [-4.206, -1.465, 16.292], [-3.369, 4.346, 16.293], [-0.847, 1.44, 16.293], [-5.046, 2.894, 16.283], [-1.691, 5.801, 16.293], [-2.109, 1.197, 18.075], [-3.788, -0.256, 18.075], [-1.69, -0.984, 18.075], [-5.466, -1.71, 18.079], [-3.369, -2.437, 18.075], [-2.528, 3.377, 18.079], [-5.047, -3.891, 18.075], [-4.208, 1.924, 18.075], [-5.887, 0.47, 18.079], [-2.95, 2.163, 19.859], [-4.63, 0.709, 19.858], [-2.529, -0.016, 19.866], [-1.27, 3.617, 19.869], [-4.206, -1.471, 19.859], [-3.366, 4.343, 19.858], [-0.85, 1.44, 19.858], [-5.047, 2.891, 19.862], [-1.691, 5.8, 19.859], [-2.113, 1.188, 21.649], [-3.784, -0.259, 21.649], [-1.696, -0.982, 21.649], [-5.466, -1.711, 21.659], [-3.367, -2.445, 21.648], [-2.531, 3.372, 21.659], [-5.046, -3.889, 21.648], [-4.216, 1.92, 21.648], [-5.89, 0.468, 21.659]]}, "structure_relaxed_in_r2scan": {"lattice_angstrom": [[-1.259, 6.541, 0.0], [-5.035, -4.361, 0.0], [-1.259, 0.705, 38.312]], "species": ["Be", "Be", "Be", "Be", "Be", "Be", "Be", "Be", "Be", "Be", "Be", "Be", "Be", "Be", "Be", "O", "O", "O", "O", "O", "O", "O", "C", "C", "C", "C", "C", "C", "C", "C", "C", "C", "C", "C", "C", "C", "C", "C", "C", "C", "C", "C", "C", "C", "C", "C", "C", "C", "C", "C", "C", "C", "C", "C", "C", "C", "C", "C", "C", "C", "C", "C", "C", "C", "C", "C", "C", "C", "C", "C", "C", "C", "C", "C", "C", "C", "C", "C", "C", "C", "C", "C", "C", "C", "C", "C", "C", "C", "C", "C", "C", "C", "C", "C", "C", "C", "C", "C", "C", "C", "C", "C", "C", "C", "C", "C", "C", "C", "C", "C", "C", "C", "C", "C", "C", "C", "C", "C", "C", "C", "C", "C", "C", "C", "C", "C", "C", "C", "C", "C", "C", "C", "C", "C", "C", "C", "C", "C", "C", "C", "C", "C", "C", "C", "C", "C", "C", "C", "C", "C", "C", "C", "C", "C", "C", "C", "C", "C", "C", "C", "C", "C", "O", "O", "O", "O", "O", "O", "O", "Be", "Be", "Be", "Be", "Be", "Be", "Be", "Be", "Be", "Be", "Be", "Be", "Be", "Be", "Be", "Be", "Be", "Be", "Be", "Be", "Be", "Be", "Be", "Be", "Be", "Be", "Be", "Be", "Be", "Be", "Be", "Be", "Be", "Be", "Be", "Be", "Be", "Be", "Be", "Be", "Be", "Be", "Be", "Be", "Be", "Be", "Be", "Be", "Be", "Be", "Be", "Be", "Be", "Be", "Be", "Be", "Be", "Be", "Be", "Be"], "cartesian_positions_angstrom": [[-1.659, 1.453, -14.783], [-5.488, 0.704, -14.782], [-3.357, 0.017, -14.776], [-4.61, -3.644, -14.774], [-2.96, -2.146, -14.78], [-2.12, 3.633, -14.776], [-1.267, -0.726, -14.759], [-5.044, -1.451, -14.738], [-3.787, 2.183, -14.739], [-5.118, 1.5, -12.765], [-3.693, -0.738, -12.761], [-5.093, -2.962, -12.757], [-2.516, 1.375, -12.762], [-1.282, 3.725, -12.761], [-3.71, 3.681, -12.759], [-3.775, 2.184, -11.977], [-3.775, -2.174, -11.968], [-1.263, 2.186, -11.966], [-5.032, 0.012, -11.968], [-5.012, -4.333, -11.935], [-2.552, 0.021, -11.934], [-2.514, 4.332, -11.938], [0.003, 0.012, -10.542], [-2.523, 0.007, -10.541], [-2.518, 4.36, -10.544], [-5.038, 0.007, -10.52], [-1.257, 2.183, -10.517], [-3.775, -2.174, -10.52], [-3.776, 2.184, -10.524], [-1.26, 0.729, -10.029], [-5.034, -1.447, -10.019], [-1.263, 5.094, -10.032], [-2.516, -1.446, -10.029], [-5.033, 2.913, -10.019], [-3.778, 0.73, -10.018], [-2.517, 2.911, -10.018], [-1.255, 0.73, -8.487], [-2.518, -1.446, -8.486], [-5.041, -1.45, -8.475], [-1.267, 5.092, -8.488], [-5.033, 2.909, -8.479], [-3.782, 0.731, -8.477], [-2.518, 2.906, -8.476], [-5.034, -2.904, -7.968], [-1.261, -0.721, -7.967], [-5.043, 1.453, -7.963], [-3.777, 3.642, -7.966], [-1.262, 3.641, -7.966], [-3.78, -0.725, -7.969], [-2.515, 1.451, -7.967], [-5.04, 1.456, -6.422], [-3.78, 3.634, -6.424], [-5.039, -2.904, -6.426], [-3.785, -0.727, -6.427], [-1.263, 3.634, -6.425], [-1.265, -0.727, -6.423], [-2.522, 1.453, -6.425], [-2.52, 4.361, -5.911], [-1.265, 6.543, -5.913], [-3.779, 2.18, -5.906], [-1.262, 2.182, -5.906], [-5.041, -0.0, -5.91], [-2.525, -0.003, -5.911], [-3.78, -2.179, -5.91], [-2.52, 4.359, -4.37], [-5.038, -4.361, -4.371], [-3.778, 2.178, -4.365], [-1.256, 2.178, -4.364], [-5.038, -0.0, -4.369], [-2.518, -0.0, -4.369], [-3.778, -2.181, -4.369], [-5.033, -1.452, -3.853], [-1.261, 5.087, -3.855], [-3.778, 0.723, -3.853], [-5.037, 2.907, -3.854], [-1.26, 0.724, -3.853], [-2.516, 2.905, -3.854], [-2.518, -1.454, -3.855], [-5.036, -1.454, -2.313], [-1.259, 5.088, -2.313], [-3.777, 0.727, -2.313], [-5.036, 2.907, -2.313], [-1.259, 0.727, -2.313], [-2.518, 2.907, -2.313], [-2.518, -1.454, -2.313], [-3.777, -0.727, -1.799], [-5.036, 1.454, -1.799], [-2.518, 1.454, -1.799], [-3.777, 3.634, -1.799], [-5.036, -2.907, -1.799], [-1.259, 3.634, -1.799], [-1.259, -0.727, -1.799], [-3.777, -0.727, -0.257], [-5.036, 1.454, -0.257], [-2.518, 1.454, -0.257], [-3.777, 3.634, -0.257], [-5.036, -2.907, -0.257], [-1.259, 3.634, -0.257], [-1.259, -0.727, -0.257], [-2.518, 0.0, 0.257], [-3.777, 2.18, 0.257], [-1.259, 2.18, 0.257], [-2.518, 4.361, 0.257], [-3.777, -2.18, 0.257], [-5.036, 0.0, 0.257], [-1.259, 6.541, 0.257], [-2.518, 0.0, 1.799], [-3.777, 2.18, 1.799], [-1.259, 2.18, 1.799], [-2.518, 4.361, 1.799], [-3.777, -2.18, 1.799], [-5.036, 0.0, 1.799], [-1.259, 6.541, 1.799], [-1.259, 0.727, 2.313], [-2.518, 2.907, 2.313], [-5.036, -1.454, 2.313], [-1.259, 5.088, 2.313], [-2.518, -1.454, 2.313], [-3.777, 0.727, 2.313], [-5.036, 2.907, 2.313], [-1.264, 0.729, 3.855], [-2.517, 2.909, 3.855], [-5.036, -1.447, 3.855], [-1.259, 5.096, 3.853], [-2.52, -1.449, 3.855], [-3.779, 0.733, 3.854], [-5.036, 2.915, 3.849], [-5.037, 1.463, 4.367], [-3.776, 3.636, 4.367], [-1.26, 3.642, 4.365], [-3.777, -0.72, 4.368], [-2.521, 1.457, 4.372], [-1.26, -0.724, 4.37], [-5.037, -2.903, 4.364], [-5.027, 1.461, 5.91], [-3.767, 3.642, 5.909], [-3.768, -0.719, 5.908], [-2.504, 1.459, 5.913], [-5.032, -2.895, 5.905], [-1.258, -0.724, 5.912], [-1.247, 3.642, 5.911], [-3.767, -2.173, 6.425], [-3.765, 2.184, 6.427], [-5.023, 0.007, 6.432], [-5.033, -4.35, 6.419], [-2.508, 4.365, 6.432], [-2.512, 0.006, 6.426], [-1.251, 2.191, 6.435], [-3.767, -2.181, 7.968], [-3.771, 2.181, 7.97], [-1.254, 6.542, 7.963], [-5.036, -0.0, 7.976], [-1.251, 2.186, 7.977], [-2.508, 4.36, 7.975], [-2.51, 0.003, 7.97], [-5.031, 2.906, 8.48], [-1.251, 0.731, 8.472], [-2.508, -1.452, 8.474], [-3.773, 0.725, 8.471], [-5.022, -1.453, 8.494], [-1.256, 5.094, 8.499], [-2.512, 2.905, 8.496], [-1.258, 5.123, 9.892], [-4.997, -1.464, 9.887], [-2.535, 2.881, 9.888], [-2.515, -1.46, 9.923], [-1.249, 0.726, 9.922], [-3.773, 0.727, 9.92], [-5.031, 2.912, 9.933], [-5.098, 1.412, 10.713], [-5.033, -2.819, 10.716], [-3.855, -0.71, 10.712], [-3.688, 3.59, 10.72], [-1.231, -0.812, 10.712], [-2.456, 1.511, 10.709], [-5.043, 2.889, 12.688], [-2.524, -0.017, 12.696], [-1.267, 3.616, 12.706], [-2.969, 2.184, 12.723], [-4.213, -1.499, 12.721], [-1.66, 5.806, 12.729], [-0.868, 1.448, 12.734], [-4.619, 0.678, 12.735], [-3.337, 4.36, 12.739], [-2.099, 1.216, 14.538], [-3.778, -0.237, 14.536], [-1.676, -0.963, 14.535], [-5.452, -1.689, 14.53], [-3.352, -2.419, 14.531], [-2.517, 3.392, 14.531], [-5.039, -3.865, 14.529], [-4.199, 1.939, 14.527], [-5.88, 0.487, 14.536], [-2.949, 2.166, 16.327], [-4.621, 0.708, 16.33], [-2.526, -0.019, 16.33], [-1.268, 3.615, 16.335], [-4.21, -1.469, 16.329], [-3.359, 4.342, 16.333], [-0.844, 1.437, 16.332], [-5.044, 2.89, 16.329], [-1.689, 5.799, 16.329], [-2.1, 1.215, 18.129], [-3.782, -0.238, 18.13], [-1.677, -0.968, 18.13], [-5.455, -1.694, 18.134], [-3.359, -2.418, 18.129], [-2.523, 3.396, 18.135], [-5.042, -3.873, 18.13], [-4.194, 1.939, 18.128], [-5.877, 0.487, 18.134], [-2.949, 2.164, 19.928], [-4.62, 0.707, 19.933], [-2.527, -0.019, 19.927], [-1.268, 3.615, 19.936], [-4.21, -1.468, 19.932], [-3.36, 4.343, 19.935], [-0.847, 1.436, 19.933], [-5.045, 2.888, 19.929], [-1.692, 5.798, 19.93], [-2.1, 1.21, 21.723], [-3.778, -0.235, 21.729], [-1.682, -0.964, 21.728], [-5.452, -1.694, 21.739], [-3.359, -2.419, 21.724], [-2.522, 3.395, 21.74], [-5.039, -3.872, 21.727], [-4.197, 1.943, 21.726], [-5.877, 0.492, 21.734]]}}, {"contact_face": "(0001)", "contact_strains_percent": [-3.7, -3.7], "area_angstrom2": 32.9, "formula": "C108Be67O12", "electron_barrier_eV": 0.42, "hole_barrier_eV": 4.87, "interface_energy_J_per_m2": -7.51, "rough_electron_barriers_at_the_semiconductors_upper_and_lower_faces_from_the_field_in_its_middle_eV": [0.08, 0.77], "k_mesh": [6, 4, 1], "largest_force_eV_per_angstrom": 0.243, "relaxation_settled": true, "thickest_mixed_layer_angstrom": 0.0, "contact_atoms": 67, "contact_atoms_over_3.6_angstrom_from_the_semiconductors": 56, "structure_from_the_learned_potential": {"lattice_angstrom": [[0.0, 4.361, 0.0], [-7.553, 0.0, 0.0], [-0.544, 0.555, 36.112]], "species": ["Be", "Be", "Be", "Be", "Be", "Be", "Be", "Be", "Be", "Be", "Be", "Be", "Be", "O", "O", "O", "O", "O", "O", "C", "C", "C", "C", "C", "C", "C", "C", "C", "C", "C", "C", "C", "C", "C", "C", "C", "C", "C", "C", "C", "C", "C", "C", "C", "C", "C", "C", "C", "C", "C", "C", "C", "C", "C", "C", "C", "C", "C", "C", "C", "C", "C", "C", "C", "C", "C", "C", "C", "C", "C", "C", "C", "C", "C", "C", "C", "C", "C", "C", "C", "C", "C", "C", "C", "C", "C", "C", "C", "C", "C", "C", "C", "C", "C", "C", "C", "C", "C", "C", "C", "C", "C", "C", "C", "C", "C", "C", "C", "C", "C", "C", "C", "C", "C", "C", "C", "C", "C", "C", "C", "C", "C", "C", "C", "C", "C", "C", "O", "O", "O", "O", "O", "O", "Be", "Be", "Be", "Be", "Be", "Be", "Be", "Be", "Be", "Be", "Be", "Be", "Be", "Be", "Be", "Be", "Be", "Be", "Be", "Be", "Be", "Be", "Be", "Be", "Be", "Be", "Be", "Be", "Be", "Be", "Be", "Be", "Be", "Be", "Be", "Be", "Be", "Be", "Be", "Be", "Be", "Be", "Be", "Be", "Be", "Be", "Be", "Be", "Be", "Be", "Be", "Be", "Be", "Be"], "cartesian_positions_angstrom": [[-5.012, -0.002, -12.803], [-1.245, -0.006, -12.682], [-6.89, 1.093, -12.674], [-3.129, 1.08, -12.675], [-3.132, 3.28, -12.666], [-6.886, 3.262, -12.667], [-5.028, 2.174, -12.662], [-1.24, 2.176, -12.622], [-6.384, 2.182, -10.64], [-5.027, 4.35, -10.637], [-3.687, 2.185, -10.642], [-0.064, 4.326, -10.608], [-2.426, 4.332, -10.601], [-5.039, 2.893, -9.947], [-6.28, 0.724, -9.941], [-3.771, 0.722, -9.941], [-7.523, 2.919, -9.895], [-1.242, 0.706, -9.899], [-2.549, 2.925, -9.899], [-7.544, 2.903, -8.471], [-1.253, 0.715, -8.475], [-2.514, 2.908, -8.476], [-5.032, 2.906, -8.445], [-6.289, 0.722, -8.444], [-3.767, 0.721, -8.442], [-2.506, 1.452, -7.97], [0.005, 1.448, -7.967], [-1.254, 3.627, -7.959], [-5.027, 1.451, -7.966], [-6.292, 3.628, -7.953], [-3.769, 3.626, -7.953], [-2.514, 1.45, -6.422], [-1.26, 3.629, -6.42], [0.002, 1.45, -6.419], [-3.777, 3.632, -6.409], [-6.291, 3.629, -6.41], [-5.035, 1.449, -6.416], [-1.254, 2.178, -5.903], [0.0, -0.003, -5.907], [-6.292, 2.174, -5.902], [-2.516, 4.358, -5.902], [-3.775, 2.176, -5.909], [-5.034, 4.358, -5.901], [0.002, 4.359, -4.366], [-6.294, 2.18, -4.361], [-1.261, 2.177, -4.361], [-2.519, -0.0, -4.361], [-5.036, 0.002, -4.363], [-3.778, 2.18, -4.367], [-3.777, 0.727, -3.846], [-5.034, 2.908, -3.848], [-1.256, 0.724, -3.852], [-2.52, 2.906, -3.85], [-6.295, 0.726, -3.847], [-7.555, 2.905, -3.851], [-3.777, 0.727, -2.313], [-5.036, 2.907, -2.313], [-1.259, 0.727, -2.313], [-2.518, 2.907, -2.313], [-6.294, 0.727, -2.313], [-7.553, 2.907, -2.313], [-2.518, 1.454, -1.799], [-3.777, 3.634, -1.799], [0.0, 1.454, -1.799], [-1.259, 3.634, -1.799], [-5.036, 1.454, -1.799], [-6.294, 3.634, -1.799], [-2.518, 1.454, -0.257], [-3.777, 3.634, -0.257], [0.0, 1.454, -0.257], [-1.259, 3.634, -0.257], [-5.036, 1.454, -0.257], [-6.294, 3.634, -0.257], [-1.259, 2.18, 0.257], [-2.518, 4.361, 0.257], [-6.294, 2.18, 0.257], [0.0, 4.361, 0.257], [-3.777, 2.18, 0.257], [-5.036, 4.361, 0.257], [-1.259, 2.18, 1.799], [-2.518, 4.361, 1.799], [-6.294, 2.18, 1.799], [0.0, 4.361, 1.799], [-3.777, 2.18, 1.799], [-5.036, 4.361, 1.799], [0.0, 2.907, 2.313], [-1.259, 0.727, 2.313], [-5.036, 2.907, 2.313], [-6.294, 0.727, 2.313], [-2.518, 2.907, 2.313], [-3.777, 0.727, 2.313], [0.002, 2.907, 3.85], [-1.259, 0.727, 3.852], [-5.035, 2.907, 3.851], [-6.295, 0.728, 3.85], [-2.517, 2.905, 3.851], [-3.774, 0.728, 3.851], [-6.292, 3.635, 4.361], [-3.777, 3.635, 4.36], [-1.257, 3.632, 4.363], [-2.517, 1.453, 4.362], [-5.035, 1.451, 4.362], [-7.554, 1.454, 4.364], [-6.291, 3.635, 5.903], [-1.253, 3.635, 5.905], [-3.769, 3.632, 5.903], [-5.033, 1.455, 5.906], [-2.514, 1.452, 5.905], [0.004, 1.454, 5.906], [-6.292, 2.182, 6.411], [0.006, 4.361, 6.416], [-5.029, -0.0, 6.411], [-3.772, 2.179, 6.414], [-2.514, 4.359, 6.413], [-1.256, 2.181, 6.414], [-6.291, 2.186, 7.962], [0.003, 4.367, 7.969], [-5.03, 4.365, 7.967], [-2.513, 4.364, 7.965], [-3.77, 2.183, 7.967], [-1.253, 2.183, 7.968], [-5.03, 2.909, 8.442], [-3.771, 0.73, 8.45], [-7.548, 2.912, 8.452], [-1.257, 0.731, 8.447], [-2.512, 2.911, 8.448], [-6.288, 0.733, 8.447], [-5.041, 2.911, 9.941], [-1.26, 0.728, 9.944], [-2.515, 2.915, 9.949], [-3.771, 0.723, 9.951], [-7.545, 2.902, 9.953], [-6.288, 0.737, 9.947], [-3.788, 3.618, 10.7], [-0.008, 1.436, 10.702], [-1.245, 3.648, 10.719], [-5.021, 1.471, 10.719], [-2.511, 1.468, 10.721], [-6.288, 3.651, 10.721], [-1.771, 0.544, 12.662], [-5.548, 2.725, 12.663], [-7.456, 3.841, 12.662], [-3.68, 1.661, 12.661], [-1.766, 2.739, 12.679], [-5.542, 0.559, 12.678], [-3.658, 3.836, 12.794], [-7.434, 1.655, 12.795], [-2.403, 1.648, 14.483], [-2.402, 3.824, 14.495], [-0.522, 0.551, 14.489], [-6.178, 1.644, 14.495], [-0.515, 2.738, 14.491], [-6.18, 3.828, 14.483], [-4.291, 0.558, 14.49], [-4.299, 2.732, 14.489], [-3.663, 1.644, 16.272], [-3.665, 3.823, 16.281], [-1.778, 0.554, 16.273], [-7.442, 1.642, 16.281], [-1.776, 2.733, 16.277], [-7.44, 3.824, 16.273], [-5.553, 0.553, 16.275], [-5.554, 2.735, 16.273], [-2.406, 1.643, 18.055], [-2.406, 3.823, 18.059], [-0.518, 0.552, 18.057], [-6.183, 1.643, 18.057], [-0.518, 2.733, 18.057], [-6.183, 3.823, 18.054], [-4.293, 0.552, 18.058], [-4.294, 2.733, 18.055], [-3.665, 1.642, 19.838], [-3.666, 3.822, 19.84], [-1.779, 0.551, 19.836], [-7.445, 1.641, 19.839], [-1.779, 2.732, 19.85], [-7.444, 3.822, 19.838], [-5.554, 0.552, 19.833], [-5.553, 2.732, 19.84], [-2.404, 1.643, 21.639], [-2.406, 3.817, 21.641], [-0.519, 0.55, 21.624], [-6.191, 1.646, 21.617], [-0.528, 2.732, 21.634], [-6.19, 3.816, 21.62], [-4.287, 0.552, 21.625], [-4.3, 2.732, 21.623]]}, "structure_relaxed_in_r2scan": {"lattice_angstrom": [[0.0, 4.361, 0.0], [-7.553, 0.0, 0.0], [-0.556, 0.542, 36.219]], "species": ["Be", "Be", "Be", "Be", "Be", "Be", "Be", "Be", "Be", "Be", "Be", "Be", "Be", "O", "O", "O", "O", "O", "O", "C", "C", "C", "C", "C", "C", "C", "C", "C", "C", "C", "C", "C", "C", "C", "C", "C", "C", "C", "C", "C", "C", "C", "C", "C", "C", "C", "C", "C", "C", "C", "C", "C", "C", "C", "C", "C", "C", "C", "C", "C", "C", "C", "C", "C", "C", "C", "C", "C", "C", "C", "C", "C", "C", "C", "C", "C", "C", "C", "C", "C", "C", "C", "C", "C", "C", "C", "C", "C", "C", "C", "C", "C", "C", "C", "C", "C", "C", "C", "C", "C", "C", "C", "C", "C", "C", "C", "C", "C", "C", "C", "C", "C", "C", "C", "C", "C", "C", "C", "C", "C", "C", "C", "C", "C", "C", "C", "C", "O", "O", "O", "O", "O", "O", "Be", "Be", "Be", "Be", "Be", "Be", "Be", "Be", "Be", "Be", "Be", "Be", "Be", "Be", "Be", "Be", "Be", "Be", "Be", "Be", "Be", "Be", "Be", "Be", "Be", "Be", "Be", "Be", "Be", "Be", "Be", "Be", "Be", "Be", "Be", "Be", "Be", "Be", "Be", "Be", "Be", "Be", "Be", "Be", "Be", "Be", "Be", "Be", "Be", "Be", "Be", "Be", "Be", "Be"], "cartesian_positions_angstrom": [[-5.038, -0.022, -12.799], [-1.266, -0.021, -12.673], [-6.925, 1.08, -12.67], [-3.146, 1.074, -12.673], [-3.16, 3.263, -12.66], [-6.913, 3.255, -12.664], [-5.044, 2.15, -12.661], [-1.262, 2.166, -12.649], [-6.399, 2.179, -10.705], [-5.033, 4.351, -10.727], [-3.679, 2.18, -10.704], [-0.086, 4.327, -10.669], [-2.43, 4.327, -10.675], [-5.039, 2.894, -9.918], [-6.294, 0.725, -9.918], [-3.774, 0.725, -9.916], [-7.526, 2.919, -9.88], [-1.259, 0.707, -9.884], [-2.556, 2.923, -9.881], [-7.55, 2.908, -8.486], [-1.262, 0.717, -8.488], [-2.522, 2.91, -8.487], [-5.039, 2.911, -8.471], [-6.294, 0.73, -8.47], [-3.777, 0.728, -8.467], [-2.518, 1.456, -7.971], [-0.001, 1.453, -7.974], [-1.26, 3.627, -7.964], [-5.035, 1.458, -7.97], [-6.295, 3.637, -7.964], [-3.78, 3.634, -7.963], [-2.519, 1.449, -6.426], [-1.259, 3.629, -6.428], [-0.002, 1.452, -6.427], [-3.777, 3.637, -6.422], [-6.295, 3.636, -6.424], [-5.035, 1.454, -6.425], [-1.261, 2.178, -5.91], [-0.003, -0.002, -5.911], [-6.294, 2.181, -5.912], [-2.515, 4.358, -5.912], [-3.777, 2.181, -5.912], [-5.037, 4.361, -5.91], [-0.003, 4.357, -4.37], [-6.295, 2.183, -4.368], [-1.26, 2.182, -4.368], [-2.516, -0.003, -4.372], [-5.037, 0.001, -4.367], [-3.774, 2.182, -4.368], [-3.773, 0.726, -3.856], [-5.033, 2.906, -3.854], [-1.258, 0.728, -3.857], [-2.516, 2.909, -3.853], [-6.3, 0.729, -3.855], [-7.555, 2.905, -3.853], [-3.777, 0.727, -2.313], [-5.036, 2.907, -2.313], [-1.259, 0.727, -2.313], [-2.518, 2.907, -2.313], [-6.294, 0.727, -2.313], [-7.553, 2.907, -2.313], [-2.518, 1.454, -1.799], [-3.777, 3.634, -1.799], [0.0, 1.454, -1.799], [-1.259, 3.634, -1.799], [-5.036, 1.454, -1.799], [-6.294, 3.634, -1.799], [-2.518, 1.454, -0.257], [-3.777, 3.634, -0.257], [0.0, 1.454, -0.257], [-1.259, 3.634, -0.257], [-5.036, 1.454, -0.257], [-6.294, 3.634, -0.257], [-1.259, 2.18, 0.257], [-2.518, 4.361, 0.257], [-6.294, 2.18, 0.257], [0.0, 4.361, 0.257], [-3.777, 2.18, 0.257], [-5.036, 4.361, 0.257], [-1.259, 2.18, 1.799], [-2.518, 4.361, 1.799], [-6.294, 2.18, 1.799], [0.0, 4.361, 1.799], [-3.777, 2.18, 1.799], [-5.036, 4.361, 1.799], [0.0, 2.907, 2.313], [-1.259, 0.727, 2.313], [-5.036, 2.907, 2.313], [-6.294, 0.727, 2.313], [-2.518, 2.907, 2.313], [-3.777, 0.727, 2.313], [-0.0, 2.907, 3.856], [-1.26, 0.724, 3.856], [-5.035, 2.905, 3.856], [-6.296, 0.728, 3.856], [-2.518, 2.906, 3.856], [-3.775, 0.726, 3.857], [-6.294, 3.633, 4.37], [-3.776, 3.633, 4.371], [-1.259, 3.632, 4.371], [-2.516, 1.453, 4.369], [-5.035, 1.451, 4.371], [-7.555, 1.453, 4.369], [-6.298, 3.633, 5.913], [-1.254, 3.63, 5.912], [-3.778, 3.632, 5.912], [-5.031, 1.45, 5.914], [-2.522, 1.452, 5.911], [-0.002, 1.454, 5.911], [-6.292, 2.177, 6.424], [0.0, 4.362, 6.43], [-5.037, -0.004, 6.425], [-3.776, 2.18, 6.43], [-2.516, 4.356, 6.424], [-1.262, 2.176, 6.426], [-6.293, 2.174, 7.972], [0.001, 4.357, 7.974], [-5.035, 4.354, 7.97], [-2.516, 4.355, 7.974], [-3.774, 2.178, 7.975], [-1.258, 2.173, 7.971], [-5.035, 2.901, 8.476], [-3.778, 0.719, 8.478], [-7.553, 2.9, 8.479], [-1.257, 0.721, 8.477], [-2.513, 2.901, 8.477], [-6.292, 0.72, 8.474], [-5.043, 2.899, 9.92], [-1.268, 0.718, 9.92], [-2.51, 2.897, 9.922], [-3.776, 0.7, 9.914], [-7.553, 2.879, 9.914], [-6.289, 0.719, 9.919], [-3.778, 3.583, 10.812], [-0.004, 1.401, 10.811], [-1.235, 3.629, 10.792], [-5.012, 1.448, 10.789], [-2.531, 1.449, 10.788], [-6.309, 3.631, 10.786], [-1.83, 0.493, 12.702], [-5.606, 2.674, 12.703], [-7.505, 3.825, 12.681], [-3.728, 1.643, 12.681], [-1.814, 2.679, 12.703], [-5.59, 0.499, 12.702], [-3.712, 3.809, 12.858], [-7.488, 1.629, 12.857], [-2.432, 1.611, 14.536], [-2.43, 3.792, 14.562], [-0.549, 0.522, 14.556], [-6.207, 1.611, 14.562], [-0.546, 2.71, 14.558], [-6.208, 3.792, 14.536], [-4.323, 0.529, 14.558], [-4.326, 2.702, 14.557], [-3.7, 1.614, 16.336], [-3.702, 3.795, 16.354], [-1.815, 0.524, 16.34], [-7.479, 1.614, 16.353], [-1.814, 2.702, 16.339], [-7.478, 3.795, 16.336], [-5.59, 0.522, 16.338], [-5.591, 2.704, 16.34], [-2.428, 1.614, 18.128], [-2.429, 3.793, 18.137], [-0.541, 0.525, 18.134], [-6.207, 1.613, 18.133], [-0.542, 2.705, 18.134], [-6.206, 3.794, 18.126], [-4.317, 0.524, 18.133], [-4.318, 2.705, 18.133], [-3.698, 1.614, 19.922], [-3.698, 3.795, 19.93], [-1.814, 0.525, 19.928], [-7.478, 1.615, 19.927], [-1.813, 2.705, 19.925], [-7.478, 3.794, 19.923], [-5.587, 0.524, 19.914], [-5.586, 2.705, 19.923], [-2.423, 1.62, 21.726], [-2.425, 3.79, 21.73], [-0.537, 0.524, 21.716], [-6.212, 1.62, 21.704], [-0.548, 2.705, 21.722], [-6.21, 3.788, 21.703], [-4.309, 0.526, 21.709], [-4.319, 2.705, 21.715]]}}], "notes_on_the_results": {"notes": ["at electron barriers under 0.36 eV the Fermi level is inside r²SCAN's own conduction band, whose electrons may hold the barrier up"]}, "run_times": ["structure search with the learned potential PET-MAD, 6 runs (155 to 229 atoms): 1,126 to 2,763 s each on 16 vCPUs (AMD EPYC).", "r²SCAN relaxation in our DFT code, 2 runs (187 to 229 atoms): 139 to 383 s each on 16 vCPUs (AMD EPYC, Intel Xeon).", "r²SCAN single point in our DFT code, 2 runs (187 to 229 atoms): 821 to 1,031 s each on 16 vCPUs (AMD EPYC, Intel Xeon)."]}